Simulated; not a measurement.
{"formula": "Sr2Pd3", "space_group": "Immm", "property": "Bader charges", "method": {"name": "r²SCAN, with Bader's analysis of the density", "program": "our DFT code", "known_error": "In our tests on over 100 crystals, our DFT code's and VASP's mean charges of an element differed by 0.01 e in the median, and by about 0.3 e at most, in perchlorates, where our DFT code's match a calculation with all the electrons."}, "notes": ["Sites are numbered by element in the order of the structure's list, and are given only where an element's atoms differ by 0.05 e or more.", "A Bader charge is not an oxidation state: in a salt it's usually smaller, and in an alloy it also counts how the atoms share the space.", "Our own script averages the atoms' charges, and gives any maximum of the density on a bond between two like atoms of a non-metal or metalloid to those atoms.", "Electrons between the atoms, as in an electride, count as an atom's unless the density has a maximum there."], "structure": {"cell": {"a": 4.628, "b": 5.606, "c": 8.996}, "sites": [["Sr", "4i", 0, 0, 0.302], ["Pd", "2b", 0, 0.5, 0.5], ["Pd", "4g", 0, 0.2558, 0]], "relaxed_in": "r²SCAN", "starting_structure": "a calculated one from the Alexandria database"}, "values": {"mean_charges_e": {"Sr": 1.33, "Pd": -0.88}, "charges_of_unlike_sites_e": {"Pd1": -0.83, "Pd2": -0.91}, "mean_basin_volumes_Å3": {"Sr": 19.4, "Pd": 26.0}}, "ground_state": {"method": "r²SCAN", "program": "our DFT code", "energy_above_hull_meV_per_atom": 20, "magnetic_order": "none"}, "notes_on_the_results": {"notes": ["The remaining notes are on the crystal's structure and ground state.", "The crystal lies 20 meV per atom above another structure of this formula, one from OQMD in space group Cmce."]}, "run_times": {"this_property": ["Our DFT code, r²SCAN single point with Bader charges (5 atoms, 784 k-points): 16 s on 4 vCPUs (AMD EPYC)."]}}